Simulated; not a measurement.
{"material": "amorphous SiO₂/largely crystalline HfO₂ with an oxide layer of 75% Ce and 25% Eu", "family": "dipole layers between amorphous silica and largely crystalline hafnia", "design": {"dopant": "Eu", "codopant": "Ce", "share": 75}, "added_cations_1e14_per_cm2": {"Ce": 5.44, "Eu": 1.81}, "method": "Learned potentials made this structure. NEP89 quenched the two films, and PET-MAD relaxed them, and then, with every mass set to 25 u, melted the middle of the stack at 5000 K, held it at 3200 K for 4.5 ps, cooled it to 1400 K in 9 ps and then to 100 K, and relaxed it. r²SCAN in VASP at 420 eV (PAW, Γ point, dipole correction) then relaxed it for up to 12 steps, towards 0.12 eV/Å. Atoms tagged 0 stayed where the potentials put them, and those tagged 2 moved as one body. A threshold shift is the vacuum step of a blank, which is the same stack with a layer of HfO₂, less this stack's. The learned potential is poor for open 4f shells, so it melted Y in place of Eu, and only the DFT relaxation tells the two apart. There Eu is trivalent, with its 4f electrons held in the core, so their levels are left out of the gap. Our DFT code has no PAW file of Eu, Gd or Yb with 4f in the core, so VASP calculated these cells. The undoped ones are our DFT code's.", "check_against_measurements": "This method missed its check: for six elements, differences between mean shifts were 0.32 V off, where 0.25 was allowed and predicting no change gives 0.44. That supports a large change's direction, and not its size. The other quantities are unchecked. No measured shift was compared for Ce. No measured shift was compared for Eu.", "limits": "There is no silicon channel, gate metal or fixed charge, and the layer was put at the interface by hand. The potentials have no explicit long-range electrostatics. PET-MAD's energies favour large dipoles more than r²SCAN's do, so it probably exaggerates differences between layers. The slab's free faces can set its gap. The melt's height is fixed by an assumed volume for each oxide, which the added thickness mostly repeats.", "note": "This is one small glass. Its step scatters from glass to glass by 0.6 to 1.2 V, depending on the layer, so only the mean of many is a prediction. A state's shares are of its weight inside VASP's PAW spheres, and another division would give other shares.", "zero_of_the_shifts": "The blank only adds HfO₂ to HfO₂, which should shift nothing, yet its vacuum step lies 0.26 ± 0.05 V from that of the stack with no layer, for an unknown cause. So the zero of these shifts is unsure by about that much, and those from the blank were mostly more negative than the measured ones.", "threshold_shift_of_all_cells_V": {"mean": -0.483, "standard_error": 0.062, "cells": 123, "mean_from_the_stack_with_no_layer": -0.203}, "r2SCAN": {"vacuum_step_hafnia_less_silica_eV": -1.918, "slab_gap_eV": 1.028, "highest_filled_state_shares": {"Si": 0.0, "O": 0.93, "Hf": 0.05, "Eu": 0.0, "Ce": 0.01}, "lowest_empty_state_shares": {"Si": 0.0, "O": 0.0, "Hf": 0.0, "Eu": 0.0, "Ce": 1.0}, "threshold_shift_V": 0.545, "largest_force_left_eV_per_angstrom": 0.264, "dopants": {"Ce": {"effective_coordination_number": 5.43, "oxygen_bond_angstrom": 2.266, "share_of_its_oxygens_on_Si": 0.47, "share_of_its_oxygens_on_Hf": 0.66}, "Eu": {"effective_coordination_number": 4.46, "oxygen_bond_angstrom": 2.256, "share_of_its_oxygens_on_Si": 1.0, "share_of_its_oxygens_on_Hf": 0.0}}, "Si_O_Si_bridges": 38, "oxygens_on_one_Si": 20, "O_O_bonds": 0}, "structure_from_the_learned_potentials": {"cell_angstrom": [10.5, 10.5, 29.0], "elements": "Si Si Si O Si O Si O O O O Si Si Si Si O O Si O Si Si O O Si O Si O O Si O O Si O Si O Si Si O Si Si Si O O O O O O O O Si O O O O Si O O O O O O O O O O O O O O O O O O Hf Hf O O O O O O O O O Hf O O O O O O O O Hf O O O Hf O Hf O O Hf O Hf Hf Hf O O O Hf O O Hf Hf O O Hf O O Hf Hf O O O Hf Hf O O Hf Hf O Hf O O O O Hf Hf O O Hf O O O O Eu Ce O O Ce Ce Ce Ce O Ce O O O O O O O O Eu O O", "tags": "10111100011101110101110110100110100001000111000001010100100100000101011121111211211122212221211122121122112222222211222211212111121121211212122111111111111111111111111", "positions_angstrom": [[3.697, 5.775, 11.087], [4.583, 10.281, 6.105], [5.74, 7.716, 11.044], [0.993, 0.809, 15.932], [8.482, 6.686, 11.901], [8.298, 3.867, 10.065], [7.96, 3.932, 8.491], [3.571, 0.845, 5.347], [2.392, 4.998, 7.609], [1.628, 2.668, 12.933], [5.912, 6.927, 9.64], [0.03, 5.144, 16.134], [2.43, 1.911, 5.864], [4.599, 9.988, 14.446], [4.338, 3.039, 10.42], [3.046, 0.624, 9.782], [4.439, 0.126, 7.708], [1.686, 3.818, 11.801], [9.932, 1.533, 7.363], [9.06, 3.84, 11.479], [9.643, 10.343, 10.913], [4.432, 7.039, 11.767], [4.771, 2.489, 8.886], [0.484, 9.752, 15.661], [4.854, 1.997, 11.53], [3.667, 1.329, 8.51], [3.137, 6.272, 9.696], [2.744, 3.464, 5.436], [8.448, 7.494, 6.662], [9.367, 7.444, 12.983], [5.692, 9.288, 10.901], [3.612, 7.319, 6.392], [2.525, 5.209, 12.12], [7.721, 10.218, 5.923], [0.664, 5.128, 5.743], [2.115, 6.365, 8.441], [6.062, 6.389, 8.131], [8.456, 10.072, 12.009], [2.249, 4.91, 5.984], [8.604, 1.15, 8.217], [9.87, 1.815, 5.76], [4.772, 4.565, 10.784], [10.209, 9.005, 10.153], [8.932, 6.743, 10.36], [9.361, 3.34, 5.422], [0.924, 1.578, 5.295], [7.606, 2.42, 8.032], [9.434, 7.773, 7.94], [8.337, 8.736, 5.621], [9.974, 7.573, 9.425], [4.711, 6.505, 7.27], [4.346, 8.682, 15.379], [7.852, 10.403, 7.536], [0.356, 0.591, 11.651], [9.651, 4.77, 6.166], [9.295, 4.494, 7.738], [0.726, 6.607, 9.224], [6.132, 10.405, 5.578], [3.072, 6.178, 5.336], [8.389, 5.094, 12.342], [4.128, 8.732, 5.806], [7.008, 7.414, 7.356], [8.808, 6.131, 5.831], [6.715, 4.896, 8.12], [2.352, 7.602, 7.402], [8.729, 2.514, 12.316], [8.712, 0.802, 5.18], [0.961, 4.781, 14.88], [2.51, 1.845, 7.491], [8.917, 0.794, 9.762], [6.964, 7.256, 12.046], [0.167, 4.133, 11.301], [8.866, 1.627, 23.747], [3.452, 3.177, 19.65], [2.084, 10.113, 20.055], [3.627, 10.192, 13.195], [8.401, 0.518, 14.929], [8.836, 3.378, 21.792], [6.135, 10.098, 13.895], [1.79, 8.893, 16.165], [1.181, 8.613, 23.82], [5.2, 8.309, 20.132], [2.236, 1.559, 20.086], [1.76, 3.967, 19.053], [4.99, 5.115, 22.276], [8.869, 8.62, 23.756], [8.833, 10.366, 21.8], [9.024, 5.752, 15.903], [6.11, 3.369, 21.98], [3.62, 1.62, 23.758], [8.839, 6.877, 21.791], [4.98, 1.748, 20.184], [0.866, 6.872, 21.991], [6.601, 3.053, 19.5], [3.478, 4.023, 15.864], [4.421, 5.108, 20.202], [3.621, 8.61, 23.747], [7.58, 6.868, 23.373], [9.77, 8.964, 16.442], [10.246, 5.124, 22.278], [6.318, 2.875, 15.312], [7.325, 4.972, 19.825], [7.574, 3.373, 23.373], [3.587, 6.849, 21.798], [3.921, 6.912, 19.43], [4.71, 2.585, 16.53], [10.246, 8.618, 22.289], [3.58, 10.372, 21.802], [3.581, 3.36, 21.793], [3.619, 5.106, 23.753], [10.246, 1.621, 22.285], [1.179, 1.621, 23.815], [1.176, 5.121, 23.81], [7.577, 10.37, 23.381], [5.861, 10.299, 19.029], [7.587, 9.118, 19.645], [0.858, 3.371, 21.994], [2.331, 10.367, 23.39], [6.43, 8.616, 23.804], [0.859, 10.368, 22.007], [8.127, 5.261, 17.752], [2.886, 10.458, 16.958], [6.425, 5.12, 23.802], [7.775, 3.302, 17.895], [8.866, 5.128, 23.743], [7.473, 7.131, 19.993], [7.846, 1.807, 16.381], [6.5, 5.304, 16.498], [6.755, 6.897, 18.215], [2.329, 6.863, 23.383], [5.708, 7.549, 16.518], [3.764, 10.056, 18.749], [4.989, 1.62, 22.282], [10.17, 1.612, 20.19], [6.427, 1.626, 23.805], [1.199, 10.324, 18.305], [7.355, 1.193, 19.856], [4.997, 8.614, 22.28], [9.02, 0.115, 19.571], [6.105, 10.37, 21.996], [7.078, 7.464, 15.02], [2.33, 3.367, 23.381], [6.112, 6.865, 21.982], [9.121, 2.929, 15.199], [6.105, 1.323, 17.574], [10.158, 4.154, 17.392], [2.551, 0.859, 11.781], [0.69, 2.334, 18.268], [2.968, 1.926, 17.587], [10.407, 9.051, 20.147], [8.376, 8.944, 14.213], [2.937, 5.828, 15.324], [0.397, 7.895, 18.124], [6.88, 5.07, 14.552], [4.008, 6.749, 17.435], [10.129, 1.687, 13.887], [2.654, 3.124, 10.629], [0.059, 9.804, 14.103], [2.218, 7.926, 19.52], [4.99, 3.549, 18.312], [4.92, 5.854, 14.476], [4.197, 0.735, 15.542], [6.049, 9.26, 17.391], [9.163, 0.974, 17.75], [6.392, 0.464, 11.928], [1.032, 6.282, 16.845], [9.215, 6.664, 18.942]]}, "structure_after_r2SCAN": {"cell_angstrom": [10.5, 10.5, 29.0], "elements": "Si Si Si O Si O Si O O O O Si Si Si Si O O Si O Si Si O O Si O Si O O Si O O Si O Si O Si Si O Si Si Si O O O O O O O O Si O O O O Si O O O O O O O O O O O O O O O O O O Hf Hf O O O O O O O O O Hf O O O O O O O O Hf O O O Hf O Hf O O Hf O Hf Hf Hf O O O Hf O O Hf Hf O O Hf O O Hf Hf O O O Hf Hf O O Hf Hf O Hf O O O O Hf Hf O O Hf O O O O Eu Ce O O Ce Ce Ce Ce O Ce O O O O O O O O Eu O O", "tags": "10111100011101110101110110100110100001000111000001010100100100000101011121111211211122212221211122121122112222222211222211212111121121211212122111111111111111111111111", "positions_angstrom": [[3.743, 5.819, 11.049], [4.583, 10.281, 6.105], [5.846, 7.684, 11.067], [1.53, 0.864, 15.838], [8.575, 6.688, 11.898], [8.336, 3.869, 10.062], [7.96, 3.932, 8.491], [3.571, 0.845, 5.347], [2.392, 4.998, 7.609], [1.871, 2.68, 12.944], [5.949, 6.903, 9.649], [0.39, 5.214, 16.134], [2.43, 1.911, 5.864], [5.1, 10.17, 14.467], [4.389, 3.072, 10.396], [3.091, 0.595, 9.791], [4.439, 0.126, 7.708], [1.793, 3.799, 11.778], [9.932, 1.533, 7.363], [9.092, 3.787, 11.478], [9.787, 10.38, 10.869], [4.487, 7.059, 11.765], [4.771, 2.489, 8.886], [0.953, 9.844, 15.562], [4.942, 2.051, 11.511], [3.667, 1.329, 8.51], [3.163, 6.344, 9.663], [2.744, 3.464, 5.436], [8.448, 7.494, 6.662], [9.504, 7.423, 12.956], [5.937, 9.251, 10.906], [3.612, 7.319, 6.392], [2.564, 5.231, 12.052], [7.721, 10.218, 5.923], [0.664, 5.128, 5.743], [2.115, 6.365, 8.441], [6.062, 6.389, 8.131], [8.715, 10.066, 12.062], [2.249, 4.91, 5.984], [8.604, 1.15, 8.217], [9.87, 1.815, 5.76], [4.81, 4.604, 10.735], [10.322, 9.035, 10.098], [8.954, 6.806, 10.347], [9.361, 3.34, 5.422], [0.924, 1.578, 5.295], [7.606, 2.42, 8.032], [9.434, 7.773, 7.94], [8.337, 8.736, 5.621], [10.007, 7.604, 9.409], [4.711, 6.505, 7.27], [4.714, 9.058, 15.596], [7.852, 10.403, 7.536], [0.5, 0.707, 11.527], [9.651, 4.77, 6.166], [9.295, 4.494, 7.738], [0.737, 6.585, 9.231], [6.132, 10.405, 5.578], [3.072, 6.178, 5.336], [8.532, 5.088, 12.338], [4.128, 8.732, 5.806], [7.008, 7.414, 7.356], [8.808, 6.131, 5.831], [6.715, 4.896, 8.12], [2.352, 7.602, 7.402], [8.694, 2.482, 12.32], [8.712, 0.802, 5.18], [1.402, 4.821, 14.954], [2.51, 1.845, 7.491], [8.923, 0.787, 9.768], [7.027, 7.142, 12.092], [0.222, 3.99, 11.378], [9.417, 1.765, 23.659], [3.985, 3.314, 19.58], [2.682, 10.254, 19.951], [4.271, 10.238, 13.1], [8.862, 0.637, 14.951], [9.387, 3.516, 21.704], [6.644, 10.151, 13.98], [2.227, 8.941, 16.082], [1.732, 8.751, 23.732], [5.708, 8.543, 20.107], [2.796, 1.7, 19.972], [2.342, 4.103, 18.871], [5.541, 5.254, 22.189], [9.42, 8.758, 23.668], [9.384, 10.505, 21.712], [9.376, 5.76, 15.833], [6.661, 3.507, 21.892], [4.171, 1.758, 23.671], [9.39, 7.016, 21.703], [5.518, 1.901, 20.124], [1.417, 7.01, 21.903], [7.118, 3.214, 19.518], [4.144, 4.174, 15.606], [4.985, 5.238, 20.13], [4.173, 8.749, 23.659], [8.131, 7.007, 23.285], [10.226, 9.098, 16.364], [10.797, 5.262, 22.19], [6.876, 3.106, 15.295], [7.921, 5.099, 19.801], [8.126, 3.511, 23.285], [4.138, 6.987, 21.711], [4.521, 7.065, 19.387], [5.192, 2.728, 16.463], [10.797, 8.757, 22.202], [4.132, 10.51, 21.714], [4.132, 3.498, 21.705], [4.171, 5.245, 23.665], [10.798, 1.759, 22.197], [1.73, 1.76, 23.727], [1.728, 5.26, 23.723], [8.129, 10.509, 23.293], [6.386, 10.419, 18.882], [8.127, 9.265, 19.544], [1.409, 3.509, 21.906], [2.882, 10.505, 23.302], [6.982, 8.755, 23.716], [1.41, 10.507, 21.919], [8.518, 5.381, 17.753], [3.397, 10.536, 16.8], [6.976, 5.258, 23.714], [8.198, 3.431, 17.863], [9.418, 5.266, 23.656], [7.946, 7.321, 19.938], [8.353, 1.953, 16.377], [6.882, 5.468, 16.537], [6.87, 6.926, 18.367], [2.88, 7.001, 23.296], [6.069, 7.62, 16.502], [4.31, 10.211, 18.6], [5.54, 1.759, 22.195], [10.748, 1.718, 20.112], [6.978, 1.764, 23.718], [1.764, 10.412, 18.217], [7.882, 1.35, 19.722], [5.549, 8.753, 22.192], [9.538, 0.277, 19.513], [6.656, 10.508, 21.908], [7.524, 7.552, 15.097], [2.881, 3.505, 23.294], [6.663, 7.004, 21.894], [9.677, 3.009, 15.218], [6.6, 1.372, 17.38], [10.547, 4.309, 17.462], [2.784, 0.786, 11.848], [1.233, 2.445, 18.136], [3.477, 2.036, 17.445], [10.927, 9.176, 20.058], [8.775, 9.03, 14.243], [3.288, 5.994, 15.371], [0.912, 8.07, 18.095], [7.203, 5.242, 14.572], [4.334, 6.893, 17.399], [10.384, 1.742, 13.736], [2.712, 3.129, 10.576], [0.535, 9.884, 13.994], [2.806, 8.087, 19.484], [5.521, 3.632, 18.254], [5.27, 6.428, 14.729], [4.641, 0.999, 15.374], [6.635, 9.304, 17.339], [9.721, 1.145, 17.7], [6.594, 0.517, 11.898], [1.352, 6.418, 16.806], [9.559, 6.919, 18.743]]}, "run_times": ["melt and quench of 2 cells with the learned potential PET-MAD, 64 runs (167 atoms): 2,068 to 5,262 s each on 4 vCPUs (AMD EPYC, Intel Xeon).", "r²SCAN relaxation in VASP, 128 runs (167 atoms): 1,281 to 13,931 s each on 16 vCPUs (AMD EPYC, Intel Xeon).", "HSE06 single point in VASP, 4 runs (167 atoms): 1,666 to 3,541 s each on 16 vCPUs (AMD EPYC, Intel Xeon)."]}